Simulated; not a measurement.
{"formula": "CaPdF6", "space_group": "R-3", "property": "shifts of the vibrations at Γ with pressure", "method": {"name": "harmonic modes at Γ, from force constants by perturbation theory in r²SCAN, in cells with 2% less and more volume, with the shape and atoms relaxed", "program": "The DFT code, with our own scripts for the modes and their slopes", "known_error": "In our tests on 14 insulators without moments, half of 62 measured slopes, all under 10 cm⁻¹ per GPa, were met within 0.4, and nine in ten within 1.1."}, "notes": ["A Grüneisen parameter is −d ln ν/d ln V, and a slope is that times the frequency over the bulk modulus, both at zero pressure and 0 K.", "In our tests, two codes' Grüneisen parameters differed by up to 0.15 for lines above 170 cm⁻¹, and mostly by up to 0.4 for those from 90 to 150, and none under 90 was compared. For a line near 90 cm⁻¹ that pressure softens fast, they were −5.9 and −4.4.", "Polar modes are taken at their transverse frequencies.", "The remaining notes are on the crystal's structure and ground state.", "In our tests on compounds of Rh, Ir, Pd, Pt or Au with oxygen or a halogen, the gap in r²SCAN was typically 30 to 50% narrower than HSE06's, which may itself be too wide."], "structure": {"cell": {"a": 5.184, "c": 14.659}, "sites": [["Ca", "3a", 0, 0, 0], ["Pd", "3b", 0, 0, 0.5], ["F", "18f", 0.0373, 0.3653, 0.2432]], "relaxed_in": "r²SCAN", "starting_structure": "a measured one from the Crystallography Open Database"}, "values": {"highest_mode_slope_cm-1_per_GPa": 1.2, "highest_mode_gruneisen_parameter": 0.04, "least_gruneisen_parameter_of_modes_from_50_cm-1": -0.49, "modes": [{"frequency_cm-1": 112, "symmetry": "Eg", "allowed_in": "Raman", "gruneisen_parameter": 1.9, "slope_cm-1_per_GPa": 11.1, "kinetic_energy_and_motion": "F 100%; turns PdF₆ groups"}, {"frequency_cm-1": 176, "symmetry": "Ag", "allowed_in": "Raman", "gruneisen_parameter": 1.65, "slope_cm-1_per_GPa": 14.6, "kinetic_energy_and_motion": "F 100%; turns PdF₆ groups"}, {"frequency_cm-1": 183, "symmetry": "Au", "allowed_in": "infrared", "gruneisen_parameter": -0.07, "slope_cm-1_per_GPa": -0.7, "kinetic_energy_and_motion": "Ca 50%, F 49%"}, {"frequency_cm-1": 183, "symmetry": "Eu", "allowed_in": "infrared", "gruneisen_parameter": -0.49, "slope_cm-1_per_GPa": -4.5, "kinetic_energy_and_motion": "Ca 50%, F 45%"}, {"frequency_cm-1": 230, "symmetry": "Eu", "allowed_in": "infrared", "gruneisen_parameter": 0.17, "slope_cm-1_per_GPa": 2.0, "kinetic_energy_and_motion": "F 71%, Ca 18%; bends PdF₆ groups"}, {"frequency_cm-1": 239, "symmetry": "Ag", "allowed_in": "Raman", "gruneisen_parameter": 0.93, "slope_cm-1_per_GPa": 11.2, "kinetic_energy_and_motion": "F 100%; bends PdF₆ groups"}, {"frequency_cm-1": 251, "symmetry": "Eg", "allowed_in": "Raman", "gruneisen_parameter": 0.69, "slope_cm-1_per_GPa": 8.7, "kinetic_energy_and_motion": "F 100%; bends PdF₆ groups"}, {"frequency_cm-1": 275, "symmetry": "Au", "allowed_in": "infrared", "gruneisen_parameter": 0.45, "slope_cm-1_per_GPa": 6.3, "kinetic_energy_and_motion": "F 82%, Pd 18%; bends PdF₆ groups"}, {"frequency_cm-1": 309, "symmetry": "Au", "allowed_in": "infrared", "gruneisen_parameter": 0.71, "slope_cm-1_per_GPa": 11.1, "kinetic_energy_and_motion": "F 57%, Ca 35%; bends PdF₆ groups"}, {"frequency_cm-1": 324, "symmetry": "Eu", "allowed_in": "infrared", "gruneisen_parameter": 0.56, "slope_cm-1_per_GPa": 9.2, "kinetic_energy_and_motion": "F 70%, Ca 16%; bends PdF₆ groups"}, {"frequency_cm-1": 563, "symmetry": "Eg", "allowed_in": "Raman", "gruneisen_parameter": 0.12, "slope_cm-1_per_GPa": 3.4, "kinetic_energy_and_motion": "F 100%; stretches Pd–F antisymmetrically"}, {"frequency_cm-1": 578, "symmetry": "Eu", "allowed_in": "infrared", "gruneisen_parameter": 0.13, "slope_cm-1_per_GPa": 3.9, "kinetic_energy_and_motion": "F 70%, Pd 30%; stretches Pd–F antisymmetrically"}, {"frequency_cm-1": 587, "symmetry": "Au", "allowed_in": "infrared", "gruneisen_parameter": 0.25, "slope_cm-1_per_GPa": 7.4, "kinetic_energy_and_motion": "F 69%, Pd 31%; stretches Pd–F antisymmetrically"}, {"frequency_cm-1": 593, "symmetry": "Ag", "allowed_in": "Raman", "gruneisen_parameter": 0.04, "slope_cm-1_per_GPa": 1.2, "kinetic_energy_and_motion": "F 100%; stretches Pd–F symmetrically"}], "bulk_modulus_GPa": 20, "percent_change_of_axes_for_1_percent_of_volume": {"a": 0.52, "c": -0.04}}, "ground_state": {"method": "r²SCAN", "program": "dft", "energy_above_hull_meV_per_atom": 0, "magnetic_order": "none"}, "notes_on_the_results": {"notes": ["A separate calculation of its harmonic spectrum, by frozen waves, found no imaginary mode at its own wavevectors."]}, "run_times": {"this_property": ["r²SCAN relaxation in a fixed cell, 7 runs (8 atoms, 7×7×7 k-mesh): from 5 s (1 step) to 8 s (4 steps) on 16 vCPUs (AMD EPYC), summing to 45 s.", "r²SCAN DFPT Γ-point phonons with their ground state, 3 runs (8 atoms, 162 k-points): 12 to 16 s each on 16 vCPUs (AMD EPYC), summing to 41 s.", "Together these used 23 vCPU-minutes."]}}